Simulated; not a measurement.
{"formula": "Ca5AgIn4", "space_group": "P4/mmm", "property": "electric field gradients and quadrupole couplings", "method": {"name": "r²SCAN", "program": "dft", "known_error": "In our tests on 74 crystals, 83 quadrupole couplings of various elements lay typically 10% from the measured ones, and within 25% four times in five, though small ones can be far off."}, "notes": ["Spin–orbit coupling is left out, which can move the gradients at and beside In. In our tests it moved some heavy elements' by next to nothing, and Bi's in Bi₂Se₃ by over half."], "caution": "Some of these results are doubtful; see the notes after them.", "values": {"sites": null}, "structure": {"cell": {"a": 3.806, "c": 19.089}, "sites": [["Ca", "1a", 0, 0, 0], ["Ca", "2g", 0, 0, 0.203], ["Ca", "2g", 0, 0, 0.406], ["Ag", "1d", 0.5, 0.5, 0.5], ["In", "2h", 0.5, 0.5, 0.1025], ["In", "2h", 0.5, 0.5, 0.3035]], "relaxed_in": "r²SCAN", "starting_structure": "a calculated one from the Alexandria database"}, "ground_state": {"method": "r²SCAN", "program": "dft", "energy_above_hull_meV_per_atom": 15, "magnetic_order": "none"}, "notes_on_the_results": {"notes": ["The gradients are for atoms at rest. Vzz is the tensor's principal value of largest size, in 10²¹ V/m², and η its asymmetry. C_Q is the size of eQVzz/h, for ¹¹⁵In, which has spin 9/2 and Q = +772 mb (Stone, IAEA, INDC(NDS)-0833, 2021). A site's number counts its element's sites in the structure's order. None is given as a value, since a gradient at In didn't settle.", "The gradient at In1 didn't settle, since its Vzz of about −0.01 changes by 0.06 on a coarser mesh of k-points.", "At In2, Vzz = −1.39 along c and η = 0, so ¹¹⁵In has C_Q = 25.9 MHz and its highest NQR line at 4.31 MHz. A coarser mesh of k-points changes it by 5%.", "By Löwdin's projections, In2's p orbital along the axis of Vzz holds 0.87 electrons, and the two across it 0.78 each on average. These counts move charge from anions to cations, so they compare only between sites with like neighbours, and to about 0.03 electron. In our tests an imbalance of under 0.2 electron followed the gradient poorly.", "Vzz at other sites: Ca1 −0.13, Ca2 +0.11, Ca3 −0.24, Ag −1.04.", "At another element's site that isn't called unsure, a coarser mesh of k-points may change the gradient by up to a quarter, or by 0.04 × 10²¹ V/m² where it is small."]}, "run_times": {"this_property": ["r²SCAN single point with electric field gradients, 2 runs (10 atoms): 10 s (676 k-points) and 18 s (1,350 k-points) on 16 vCPUs (AMD EPYC).", "r²SCAN single point (10 atoms, 324 k-points): 23 s on 4 vCPUs (AMD EPYC).", "Together these used 9.0 vCPU-minutes."]}}